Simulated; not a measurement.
{"formula": "Ba2Ca3Pt2", "space_group": "C2/m", "property": "optical response and colour of a metal", "method": {"name": "r²SCAN", "program": "dft", "known_error": "In our tests on 21 metals, its reflectance near 633 nm missed the measured one by 4 percentage points in the median, but by 19 to 28 in copper, TiN and AuAl₂, and in an earlier test by 38 in VN."}, "notes": ["The spectrum is that of independent particles, without local fields or spin–orbit coupling. The free electrons' damping isn't calculated, but taken as 0.1 eV. The transitions between bands are smeared by 0.1 eV, and their lifetimes, which would smooth peaks and dips, are left out.", "A reflectance is a flat surface's at normal incidence, and the colour is that of its mirror reflection in daylight. They and ε are means over polarisations. The film is free-standing and has that mean ε, and the sunlight is AM1.5G. The sphere is far smaller than the wavelength, and a value for a range is a mean over photon energy. The dip is the lowest clear local minimum from 390 to 750 nm, and its place is only rough.", "Local fields would change ε most for light polarised perpendicular to its layers.", "The lowest plasmon is taken as the first energy at which ε₁ rises through zero with an ε₂ under 2, or under 5 if that zero is sharp. The strongest peak of energy loss can lie far higher. Over 8 eV ε₁ often grazes zero, so the plasmon can be many eV wide, and another zero could have counted. Its energy hasn't been tested against measurement."], "values": {"unscreened_plasma_energy_of_free_electrons_eV": 2.16, "least_unscreened_plasma_energy_over_polarisations_eV": 2.07, "polarisation_of_plasmon_and_onset": "in the direction in which the crystal conducts best", "lowest_plasmon_eV": 8.46, "interband_onset_eV": null, "reflectance_percent": {"450 nm": 30, "550 nm": 56, "633 nm": 58, "650 nm": 58}, "permittivity_at_633_nm": {"ε1": -6.2, "ε2": 12}, "dip_in_reflectance": {"wavelength_nm": 440, "reflectance_percent": 30}, "interband_ε2": {"0.5 eV": 47, "0.75 eV": 35, "1 eV": 28, "1.25 eV": 23, "1.5 eV": 18, "2 eV": 11, "3 eV": 6.1, "5 eV": 3.6}, "plasmonic_quality_−ε1/ε2_at_633_nm": 0.53, "colour_CIELAB": {"L*": 79, "a*": -4, "b*": 24, "C*": 24}, "sunlight_absorbed_by_an_opaque_piece_percent": 45, "daylight_through_a_10_nm_film_percent": 47, "width_of_hyperbolic_range_eV": 0.0, "absorption_of_a_small_sphere_in_water_um2_per_um3": {"400 to 700 nm": 34, "700 to 1350 nm": 7.2}, "mean_interband_ε2_from_800_to_2500_nm": 29}, "structure": {"cell": {"a": 13.355, "b": 4.213, "c": 9.604, "beta": 117.64}, "sites": [["Ba", "4i", 0.3335, 0, 0.2105], ["Ca", "2a", 0, 0, 0], ["Ca", "4i", 0.133, 0, 0.4233], ["Pt", "4i", 0.3331, 0, 0.7615]], "relaxed_in": "r²SCAN", "starting_structure": "a calculated one from the Alexandria database"}, "ground_state": {"method": "r²SCAN", "program": "dft", "energy_above_hull_meV_per_atom": 74, "magnetic_order": "none"}, "notes_on_the_results": {"notes": ["The free electrons' plasma energy is 2.16 eV (2.3 at 40° from c, 2.1 at 12° from a and 2.1 along b). The plasmon is given for light polarised in the direction in which the crystal conducts best. That polarisation's ε₁ first rises through zero at 1.25 eV, but with an ε₂ of 21 that is too damped to count as a plasmon. The lowest zero that is sharp, or has little loss, is the plasmon at 8.46 eV.", "Up to 8 eV, the mean ε₂ of the transitions between bands has a local peak of 7.0 at 3.7 eV. For light polarised in the direction in which the crystal conducts best, the ε₂ of the transitions between bands is already over 1 at 0.3 eV, the lowest energy that is looked at, so no onset is given. A clear window, in which it stays under 1 just above the plasmon, is looked for only where the plasmon lies under 5 eV.", "At 633 nm, depending on the polarisation, the reflectance runs from 52 to 61%, a contrast of 8 points by the unrounded values.", "Between 0.5 and 5 eV, a small sphere of it in water absorbs with its most prominent peak at 2.53 eV, where its cross-section for each volume is 53 μm² per μm³ and ε is −2.0 + 3.5i for the polarisation that absorbs most. By 5 eV that cross-section has risen further, to 98. The sphere's plasmon needs ε₁ near −3.5 and a small ε₂.", "From 2.60 eV to 3.74 eV, ε₁ is negative for one polarisation and positive for another, and that is the widest of several such stretches. But to count as hyperbolic it has to be larger in size than ε₂ in both, and no such range is 0.05 eV wide. Within that stretch it comes nearest at 2.80 eV, where ε is −1.7 + 4.1i nearly perpendicular to the ab plane and 2.5 + 6.2i along b."]}, "run_times": {"this_property": ["r²SCAN single point with independent-particle optics (7 atoms, 240 k-points, 120-point k-mesh for the optics, 143 bands, k·p interpolation between the k-points): 76 s on 4 vCPUs (AMD EPYC)."]}}